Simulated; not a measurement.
{"reaction": "Zr(NH2)3(NMe2) → Zr(NH2)2(NMe2) + NH2", "what": "Loss of NH2 from triamido(dimethylamido)zirconium as a radical, in the gas", "ligands": {"NH2": "amido", "NMe2": "dimethylamido"}, "about": "Each species is calculated as one uncharged molecule in vacuum, in its lowest form found, whatever its form in a real solid, liquid or vapour. Molecules are chosen to fill series, and some have never been made.", "series": ["Loss of NH2 from M(NH2)3(NMe2) as a radical, in the gas", "Loss of X from Zr(NMe2)X3 as a radical, in the gas", "Loss of NH2 from Zr(NH2)3Z as a radical, in the gas", "Loss of NH2 from Zr(NH2)ₙ(NMe2)₄₋ₙ as a radical, in the gas"], "method": {"program": "The DFT code, in Gaussian basis sets, with all electrons and scalar relativity (X2C).", "structures": "Shapes, conformers and spins were searched with the learned potential OrbMol-v2. The lowest few of each spin were then relaxed in PBE0-D3(BJ), which also gave the harmonic vibrations. That used x2c-TZVPPall on C and H, and the energies' basis on other atoms.", "energies": "Single points on those structures, each with a search for lower electronic states, in x2c-TZVPPall (quadruple zeta from K on) with added diffuse functions, and with no counterpoise correction. Open shells are unrestricted, and so is a singlet where that lowers it. Each species has the spin that is lowest in ωB97M-V, which is the main method. ωB97M(2) is a double hybrid. Its second-order term can fail badly for a partly filled d shell, above all in the first row.", "CCSD(T)": "On restricted Hartree–Fock orbitals, in x2c-TZVPPall, plus MP2's change on going to x2c-QZVPPall with added diffuse functions. Hf to Hg instead have cc-pwCVTZ-PP and cc-pwCVQZ-PP, with core potentials. The valence is correlated, with any shells just under it, and the rest is frozen. It isn't extrapolated to a complete basis.", "thermal_terms": "An ideal gas at 1 bar, of rigid rotors with PBE0-D3(BJ)'s unscaled harmonic vibrations. The entropy of modes under about 100 cm⁻¹ is damped by Grimme's formula. Only one conformer counts, so entropies and free energies of floppy molecules are rough. All the methods share these terms, and the spin–orbit shift.", "charges_and_bond_orders": "Intrinsic charges and spin populations come from the DFT code's own form of intrinsic atomic orbitals, and bond orders are Wiberg–Mayer indices in similar orbitals.", "spin_orbit_coupling": "Its shift is that of self-consistent two-component PBE0, in a triple-zeta basis with spin–orbit core potentials on heavy atoms. A light degenerate radical has its first-order lowering instead, and a free F, Cl or Br atom has its hydride's shift plus that lowering (an atom's from the DFT code's built-in PBE atom)."}, "check_against_measurements": "This reaction counts as unchecked, as the check had too few cases like it. On 30 measured transition metals' bond enthalpies (nearly all to F, Cl or methyl, and none of them to Zr or Hf), ωB97M-V is off by a mean of 18 kJ/mol (4.8%), and passes the marks that were set beforehand.", "check_of_the_search": "Of 139 random reactions that were searched again, with 2.5 times the effort and other random starts, 0 of 263 species and 2 of 32 saddles came out over 4 kJ/mol lower. The largest fall in a barrier was 41 kJ/mol (13%). The reaction enthalpies moved by a mean of 0.1 kJ/mol (0.04%). That leaves out 1 whose repeat hadn't ended.", "products_less_reactants": {"enthalpy_at_298_K_kJ_per_mol": {"ωB97M-V": 416.1, "PBE0-D3(BJ)": 397.8, "r²SCAN-D4": 390.1, "ωB97M(2)": 414.5, "CCSD(T)": 410.0}, "agreement": "The 5 values agree on its sign. They span 26 kJ/mol, or 6% of ωB97M-V's.", "its_parts_kJ_per_mol": {"ωB97M-V electronic energy": 427.2, "spin–orbit shift": 0.0, "PBE0-D3(BJ) zero-point energy": -14.5, "heating to 298 K": 3.4}, "PBE0-D3(BJ)_entropy_at_298_K_J_per_mol_K": 150, "ωB97M-V_Gibbs_energy_at_1_bar_kJ_per_mol": {"298 K": 371, "500 K": 341, "700 K": 311}, "D3(BJ)_dispersion's_part_of_PBE0's_value_kJ_per_mol": 7.9}, "the_broken_bond_in_PBE0-D3(BJ)": {"ligand": "NH2", "distances_Å": {"Zr–N": 2.056}, "bond_order": 0.99, "relaxed_force_constant_N_per_m": 276, "ligand's_intrinsic_charge_e": -0.39, "ligand's_Bader_charge_e": -0.63, "electronic_energy_to_part_the_unrelaxed_fragments_kJ_per_mol": 438, "their_relaxation_afterwards_kJ_per_mol": {"the rest": -27, "the ligand": -2}}, "ceilings_on_the_rate": {"method": "A rough ceiling, as no path was searched: the equilibrium constant, times the rate at which the two products would rejoin if every collision of hard spheres 5 Å across did so, and at most kT/h. A barrier to rejoining, a change of spin or the need to line up makes the real rate lower, perhaps by powers of ten. It's the forward rate alone, in the high-pressure limit, so a small molecule at a reactor's pressure can be far slower, and a surface far faster. The rates aren't checked against measurements, and an error of 10 kJ/mol changes one 8-fold at 300 °C. The methods share their entropies, whose error can be tenfold too, and isn't in the spread.", "200 °C": {"log10_of_the_rate_per_s": {"ωB97M-V": -28.0, "PBE0-D3(BJ)": -26.0, "r²SCAN-D4": -25.2, "ωB97M(2)": -27.9, "CCSD(T)": -27.4}, "spread_across_methods_in_powers_of_ten": 2.9, "in_ωB97M-V": {"set_by": "the products' parting", "ΔH_kJ_per_mol": 415, "log10_of_the_prefactor_of_exp(−ΔH/RT)_per_s": 17.7}}, "300 °C": {"log10_of_the_rate_per_s": {"ωB97M-V": -20.1, "PBE0-D3(BJ)": -18.4, "r²SCAN-D4": -17.7, "ωB97M(2)": -19.9, "CCSD(T)": -19.5}, "spread_across_methods_in_powers_of_ten": 2.4, "in_ωB97M-V": {"set_by": "the products' parting", "ΔH_kJ_per_mol": 413, "log10_of_the_prefactor_of_exp(−ΔH/RT)_per_s": 17.6}}, "400 °C": {"log10_of_the_rate_per_s": {"ωB97M-V": -14.5, "PBE0-D3(BJ)": -13.1, "r²SCAN-D4": -12.5, "ωB97M(2)": -14.4, "CCSD(T)": -14.0}, "spread_across_methods_in_powers_of_ten": 2.0, "in_ωB97M-V": {"set_by": "the products' parting", "ΔH_kJ_per_mol": 412, "log10_of_the_prefactor_of_exp(−ΔH/RT)_per_s": 17.5}}}, "species": [{"species": "Zr(NH2)3(NMe2)", "name": "triamido(dimethylamido)zirconium", "formula": "C2H12N4Zr", "spin": "singlet", "starts_relaxed": {"by the learned potential": 32, "by DFT, until clearly higher": 3}, "in_PBE0-D3(BJ)": {"bonds_to_the_centre": [{"ligand": "NH2", "count": 3, "distances_Å": {"Zr–N": 2.056}, "bond_order": 0.99, "relaxed_force_constant_N_per_m": 276, "ligand's_intrinsic_charge_e": -0.39}, {"ligand": "NMe2", "count": 1, "distances_Å": {"Zr–N": 2.029}, "bond_order": 1.0, "relaxed_force_constant_N_per_m": 286, "ligand's_intrinsic_charge_e": -0.31}], "angles_degrees": {"N–Zr–N": [107, 108, 109, 110, 113]}, "centre's_charge_e": {"intrinsic": 1.47, "Bader": 2.46}, "dipole_moment_D": 0.34, "highest_filled_level_eV": -6.16, "orbital_gap_eV": 5.76, "zero_point_energy_kJ_per_mol": 404.8, "entropy_at_298_K_J_per_mol_K": 468, "strongest_harmonic_infrared_bands_[cm⁻¹,km/mol]": [[439, 158], [611, 336], [617, 173], [985, 121], [2972, 147]], "atoms_Å": "Zr 0.000 0.000 0.000; N 0.869 -1.082 -1.517; H 0.393 -1.632 -2.218; H 1.850 -1.055 -1.757; N -0.321 -1.269 1.577; H -1.028 -1.142 2.289; H 0.094 -2.181 1.700; N -1.783 0.868 -0.544; H -1.971 1.853 -0.664; H -2.636 0.364 -0.748; C 2.046 1.741 1.738; N 1.314 1.451 0.535; C 1.565 2.398 -0.524; H 1.826 0.995 2.503; H 1.787 2.730 2.143; H 3.132 1.737 1.563; H 2.625 2.422 -0.813; H 0.996 2.138 -1.427; H 1.273 3.420 -0.243"}}, {"species": "Zr(NH2)2(NMe2)", "name": "diamido(dimethylamido)zirconium", "formula": "C2H10N3Zr", "spin": "doublet", "⟨S²⟩_in_ωB97M-V": 0.752, "starts_relaxed": {"by the learned potential": 32, "by DFT, until clearly higher": 1}, "in_PBE0-D3(BJ)": {"bonds_to_the_centre": [{"ligand": "NH2", "count": 2, "distances_Å": {"Zr–N": 2.039}, "bond_order": 1.08, "relaxed_force_constant_N_per_m": 292, "ligand's_intrinsic_charge_e": -0.36}, {"ligand": "NMe2", "count": 1, "distances_Å": {"Zr–N": 2.024}, "bond_order": 1.04, "relaxed_force_constant_N_per_m": 301, "ligand's_intrinsic_charge_e": -0.31}], "angles_degrees": {"N–Zr–N": [120]}, "centre's_charge_e": {"intrinsic": 1.04, "Bader": 1.88}, "centre's_intrinsic_spin_population": 1.06, "dipole_moment_D": 0.31, "highest_filled_level_eV": -3.94, "orbital_gap_eV": 3.0, "zero_point_energy_kJ_per_mol": 339.9, "entropy_at_298_K_J_per_mol_K": 424, "strongest_harmonic_infrared_bands_[cm⁻¹,km/mol]": [[441, 160], [613, 133], [628, 162], [987, 117], [2975, 204]], "atoms_Å": "Zr 0.000 0.000 0.000; N 1.799 0.119 -0.954; H 2.041 -0.285 -1.849; H 2.616 0.604 -0.608; N -0.246 0.917 1.805; H -1.087 0.935 2.366; H 0.461 1.446 2.300; C -1.440 -1.685 -2.113; N -1.535 -1.016 -0.841; C -2.835 -1.140 -0.234; H -1.634 -2.763 -2.023; H -2.154 -1.278 -2.842; H -0.439 -1.570 -2.540; H -2.867 -0.621 0.729; H -3.622 -0.706 -0.865; H -3.099 -2.190 -0.047"}}, {"species": "NH2", "name": "aminyl radical", "formula": "H2N", "smiles": "[NH2]", "spin": "doublet", "⟨S²⟩_in_ωB97M-V": 0.753}], "run_times": ["search over shapes, conformers and spins, with the learned potential OrbMol-v2, 3 runs (3 to 19 atoms): 13 to 160 s each on 4 vCPUs (AMD EPYC).", "PBE0-D3(BJ) relaxations and vibrations, in the DFT code, 2 runs (16 to 19 atoms): 370 to 596 s each on 8 vCPUs (AMD EPYC, Intel Xeon).", "single points in four functionals, with PBE0's charges and bond orders, in the DFT code, 2 runs (16 to 19 atoms): 124 to 220 s each on 8 vCPUs (AMD EPYC).", "PBE0-D3(BJ) relaxations and vibrations, in the DFT code (3 atoms): 11 s on 4 vCPUs (AMD EPYC).", "single points in four functionals, with PBE0's charges and bond orders, in the DFT code (3 atoms): 13 s on 4 vCPUs (AMD EPYC).", "PBE0 single points without and with spin–orbit coupling, in the DFT code (19 atoms): 32 s on 8 vCPUs (Intel Xeon).", "CCSD(T) in a triple-zeta basis, and MP2 in a quadruple-zeta one, in the DFT code, 2 runs (16 to 19 atoms): 456 to 1,808 s each on 16 vCPUs (AMD EPYC).", "PBE0 single points without and with spin–orbit coupling, in the DFT code, 2 runs (3 to 16 atoms): 6 to 125 s each on 4 vCPUs (AMD EPYC).", "CCSD(T) in a triple-zeta basis, and MP2 in a quadruple-zeta one, in the DFT code (3 atoms): 6 s on 4 vCPUs (AMD EPYC).", "PBE0-D3(BJ) single points of the two unrelaxed fragments, in the DFT code (16 atoms): 24 s on 4 vCPUs (AMD EPYC)."]}